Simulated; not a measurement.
{"formula": "Ba7Sc(BO3)6", "space_group": "R-3", "property": "magnetic moments under pressure", "method": {"name": "r²SCAN, from cells of slightly less and more volume with the shape and atoms relaxed, at 0 K", "program": "dft", "known_error": "In our tests of r²SCAN on three strongly magnetic metals, the net moment's fall with pressure was within 12% of the measured one in two of them, but three times too small in YFe₂, and in 29 crystals whose d ln m/d ln V was 1 or more, another meta-GGA found no magnetic order in half, and typically differed by a factor of two in the rest."}, "notes": ["The remaining notes are on the crystal's structure and ground state.", "Without a U, r²SCAN can turn an insulating oxide or halide with moments into a metal.", "r²SCAN can give a metal moments that are too large, or that the real one lacks, and can choose the wrong order."], "caution": "The crystal's structure or ground state is in some doubt; see the notes after the results.", "values": {"log_moment_slope_with_log_volume": null, "hydrostatic_bulk_modulus_GPa": 59.6}, "structure": {"cell": {"a": 13.128, "c": 9.672}, "sites": [["Ba", "3a", 0, 0, 0], ["Ba", "18f", 0.0434, 0.4691, 0.3052], ["Sc", "3b", 0, 0, 0.5], ["B", "18f", 0.058, 0.1952, 0.2504], ["O", "18f", 0.0026, 0.2532, 0.2019], ["O", "18f", 0.0397, 0.153, 0.3857], ["O", "18f", 0.0452, 0.8661, 0.168]], "relaxed_in": "r²SCAN", "starting_structure": "a guess, made by putting other elements into another crystal's structure, and relaxing or resizing it with learned potentials"}, "ground_state": {"method": "r²SCAN", "program": "dft", "energy_above_hull_meV_per_atom": 9, "magnetic_order": "ferromagnetic", "kind_of_order_is_decided_in_this_method": false}, "notes_on_the_results": {"notes": ["With 2% less and more volume (steps of 0.02 in ln V), and the shape and atoms relaxed, in the same magnetic order, the pressure changes by +1.27 and −1.12 GPa, which is a bulk modulus of 59.6 GPa. Each 1% of volume changes a by 0.44% and c by 0.12%.", "The moments are too weak for a slope, at 0.037 μB per atom. From the squeezed cell to the stretched one, the integral of the spin density's size is 0.037, 0.037 and 0.037 μB per atom.", "The remaining notes are on the crystal's structure and ground state.", "The magnetic order is undecided, since the lowest states are too close to rank with confidence.", "The ground state's Fermi level lies less than 0.1 eV below a gap of about 4.8 eV, with 1 hole between them for every 32 atoms. A functional without exact exchange, or a high symmetry, can spread out a carrier that the real crystal traps."]}, "run_times": {"this_property": ["r²SCAN relaxation in a fixed cell, 5 runs (32 atoms, 6×6×6 k-mesh, spin-polarised): from 53 s (2 steps) to 1.9 min (4 steps) on 16 vCPUs (AMD EPYC), summing to 7.0 min."]}}